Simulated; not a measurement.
{"formula": "Li2MnF6", "space_group": "P-3m1", "property": "relaxed structure and formation energy", "method": {"name": "r²SCAN+U (U = 1.7 eV on Mn)", "program": "dft", "known_error": "On oxides and halides with a U in our tests, it missed measured formation enthalpies by 0.03 eV per atom and volumes by 1% on average. Its competing phases and elements may have used any of our builds. Put on one zero, their energies agreed within 0.13 meV per atom in nine of ten, but about one magnetic run in fifty ended in another state."}, "notes": ["A learned potential took the relaxation's first steps, and DFT finished it. No distortion of lower symmetry was looked for, except any that an order of spins or orbitals brings, so the crystal may be unstable against one.", "The hull is built from a list of measured and predicted phases of these elements, in the same method. Most of those were relaxed by a learned potential and then loosely by DFT, which in a few left the potential's cell as it was.", "The energies of the metals with a U, and of O₂, F₂ and Cl₂, each have a shift that is fitted to measured formation enthalpies.", "In our tests on fluorides of Cr and Co, the method favoured the metal's higher valence by about 0.2 eV per metal atom, which bears on the energy above the hull.", "A label such as Mn1 counts that element's sites, in the structure's order.", "The formation energy is relative to bcc Li, Mn's fitted energy and F₂'s fitted energy.", "The relaxed crystal is itself among the listed phases, one from the Materials Project.", "In our tests on five chlorides and bromides, the gap in r²SCAN with a U was up to 1.5 eV too narrow. We have tested no fluoride, whose gap may be several eV too narrow.", "r²SCAN+U can choose the wrong magnetic order, or give one to a crystal that really has none."], "caution": "Some of these results are doubtful; see the notes after them.", "values": {"formation_energy_eV_per_atom": -2.864, "energy_above_hull_meV_per_atom": 32, "band_gap_eV": 3.49, "gap_is_direct": true, "least_direct_gap_eV": 3.49, "density_g_per_cm3": 3.36, "volume_Å3_per_atom": 10.05, "magnetic_order": "ferromagnetic", "kind_of_order_is_decided_in_this_method": false, "net_moment_μB_per_formula_unit": 3.0, "dimensions_of_bonding": 3, "is_polar": false, "nearest_neighbours_Å": {"Mn–F": 1.81, "Li–F": 1.97}, "neighbours": {"Li": "6 F (2 at 1.97, 2 at 1.99 and 2 at 2.08 Å) [LiF₆ octahedron, angles 76 to 95°]", "Mn1": "6 F at 1.81 Å [MnF₆ octahedron, angles 85 to 95°]", "Mn2": "6 F (3 at 1.81 and 3 at 1.83 Å) [MnF₆ octahedron]", "F1": "1 Mn at 1.81 Å and 2 Li at 1.99 Å", "F2": "1 Mn at 1.81 Å and 2 Li at 2.08 Å", "F3": "1 Mn at 1.83 Å and 2 Li at 1.97 Å"}, "shortest_distances_of_other_pairs_Å": {"Li–Li": 2.66, "Li–Mn": 2.9}, "lowest_mixture_of_other_formulas": [{"formula": "LiMnF5", "space_group": "P-1", "share_of_atoms": 0.778, "formation_energy_eV_per_atom": -2.708, "structure_is_from": "the Materials Project"}, {"formula": "LiF", "space_group": "Fm-3m", "share_of_atoms": 0.222, "formation_energy_eV_per_atom": -3.182, "structure_is_from": "the Materials Project"}], "energy_above_that_mixture_meV_per_atom": -50}, "measured": ["Measured: volume 10.44 Å³/atom (diffraction)."], "structure": {"cell": {"a": 8.462, "c": 4.376}, "sites": [["Li", "6g", 0.3429, 0, 0], ["Mn", "1a", 0, 0, 0], ["Mn", "2d", "1/3", "2/3", 0.492], ["F", "6i", 0.105, 0.895, 0.2182], ["F", "6i", 0.232, 0.768, 0.7281], ["F", "6i", 0.4354, 0.5646, 0.2517]], "relaxed_in": "r²SCAN+U (U = 1.7 eV on Mn)", "before_relaxation": {"source": "a calculated one from the Materials Project", "space_group": "P-3m1", "cell": {"a": 8.692, "c": 4.483}, "sites": [["Li", "6g", 0.343, 0, 0], ["Mn", "1a", 0, 0, 0], ["Mn", "2d", "1/3", "2/3", 0.4909], ["F", "6i", 0.1046, 0.8954, 0.2157], ["F", "6i", 0.2327, 0.7673, 0.7261], ["F", "6i", 0.4348, 0.5652, 0.2511]]}}, "notes_on_the_results": {"notes": ["Another state ties with parallel spins, which are shown by convention.", "The lowest orders that were compared lie within 1 meV per magnetic atom of each other, so in this method the crystal would order only below about 10 K, if at all, unless other pairs of spins couple more strongly.", "Through its 6 F, Li shares edges with 3 Li and 1 Mn, and corners with 4 Mn. Through its 6 F, Mn1 shares edges with 6 Li. Through its 6 F, Mn2 shares corners with 12 Li.", "The crystal lies 32 meV per atom above another structure of this formula, one from the Materials Project in space group P4_2/mnm. That structure has a formation energy of −2.896 eV per atom and 10.1 Å³ per atom, and is listed with 18 atoms in its primitive cell. On its own mesh of k-points, that structure's gap is 3.6 eV in r²SCAN+U (a full calculation may find another magnetic order, and a gap that differs by about 1 eV).", "The magnetic order is undecided, since the lowest states are too close to rank with confidence.", "The gap depends on the order: in r²SCAN+U and on the same k-points, another state, with opposed spins and no net moment, has a gap that is 0.21 eV wider.", "Occupations of the d shells' natural orbitals, out of 1 for each spin, with U = 1.7 eV on Mn: Mn1, majority 0.99 × 3, 0.41 × 2 and minority 0.30 × 2, 0.13 × 2, 0.12; Mn2, majority 0.99 × 3, 0.40 × 2 and minority 0.29 × 2, 0.14, 0.13 × 2.", "The band gap is direct, at A. Both edges of the gap belong to the majority spin."]}, "run_times": {"relaxation_and_ground_state": ["r²SCAN+U single point, 6 runs (27 atoms, spin-polarised): from 14 s (72 k-points, light settings) to 20 s (36 k-points) on 4 vCPUs (AMD EPYC), summing to 99 s.", "r²SCAN+U single point, 11 runs (spin-polarised): from 10 s (54 atoms, 18 k-points, light settings) to 26 s (54 atoms, 5×5×5 k-mesh) on 16 vCPUs (AMD EPYC), summing to 2.9 min.", "r²SCAN+U relaxation (27 atoms, 36 k-points, spin-polarised, 6 steps): 13 s on 16 vCPUs (AMD EPYC).", "r²SCAN+U single point (27 atoms, 36 k-points, light settings): 81 s on 4 vCPUs (AMD EPYC).", "r²SCAN+U single point with band energies, 2 runs (27 atoms, 250 k-points, spin-polarised): 18 s (bands at 25 k-points) and 28 s (bands at 64 k-points) on 16 vCPUs (AMD EPYC).", "Together these used 74 vCPU-minutes."]}}